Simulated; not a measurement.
{"fragment": "Hdmap", "formula": "C5H13NO", "abbreviations": {"Hdmap": "1-dimethylamino-2-propanol, C5H13NO"}, "face": "η₂-CuAl(001)", "about": "Part of a network of reactions for the thermal atomic layer deposition of CuAl on itself. The slab was cut from the crystal at rev-vdW-DF2's lattice (a = 12.064, b = 4.085, c = 6.914 Å), and is 11.3 Å thick, with its lowest 70% of atoms held and Al and Cu outermost. That cell is monoclinic, with β = 124.9°. In rev-vdW-DF2 it had the lowest surface energy of 43 endings of 6 low-index faces that aren't polar, each in its smallest cell, at chemical potentials midway between those of the film's equilibria with its two neighbouring solids. In rev-vdW-DF2's tests of this slab with Cl, CO and an adatom, a finer k-mesh than the energies' moved an energy of adsorption by up to 0.02 eV (1.6%), a wider cell (where the site was the same) by 0.01 eV (1.1%), and more held layers by 0.05 eV (3.6%), where the percentages are of those energies' mean size. The film is taken to be this form of the crystal, though it may grow in another, or be amorphous.", "method": "Plane-wave PAW DFT. rev-vdW-DF2 made the structures and vibrations, from starts that learned potentials proposed, and r²SCAN+rVV10, optB88-vdW and RPBE are single points on those structures. optB88-vdW is close kin to rev-vdW-DF2, so their agreement shows little, and RPBE has no dispersion, so it binds large fragments too weakly. A star marks what is adsorbed. Each fragment is alone in its cell on a clean face, where a film that grows is crowded and rough. Energies are electronic, with no zero-point energy unless they say so. The slab is Al60Cu55, with its lowest 80 atoms held, in a cell of 1.23 nm² by 30 Å, with a dipole correction. Its k-mesh is 2×2 shifted for structures and 3×3 shifted for energies, which are extrapolated from a Gaussian smearing of 0.2 eV. Each energy had a search for lower electronic states. rev-vdW-DF2's also tested for a magnet, and the other methods have spin only where it found one. Free molecules and solids were relaxed in rev-vdW-DF2 too, in cells and meshes of their own, and each method has one cutoff for them and the slab. Atoms count as bonded within 1.22 times the sum of their covalent radii plus 0.1 Å, and hollows of different stacking aren't told apart. Wavenumbers are with the slab held still, so by the reduced mass the stretch of a bond to one of its atoms is too low, by up to about half where that atom is much the lighter.", "search": "The learned potential PET-MAD relaxed 112 starts, which were made by docking it at random sites. It then tried 96 changes to the lowest. Another learned potential relaxed 144 more starts. DFT relaxed 5 of the proposed structures.", "known_errors": ["Against 9 binding energies of H, O and small molecules on Ru, Rh and Ir, derived from measurements, the mean absolute error was 0.33 eV (29% of the mean size) in rev-vdW-DF2, 0.49 (43%) in r²SCAN+rVV10, 0.33 (29%) in optB88-vdW and 0.29 (25%) in RPBE. In rev-vdW-DF2, all of them were too strong. RPBE's error is mostly that of NH₃ and two alkanes, which it binds too weakly or not at all. In rev-vdW-DF2, 7 differences between them of over 0.2 eV (0.61 on average) were 25% off, and 100% had the right sign. So rev-vdW-DF2 missed our pass mark (0.2 eV and 25%, with differences under 50% off and 85% right in sign). Trends between faces are barely tested. No measured case had a halogen, a precursor or a large ligand, or was on Mo or a compound.", "A random 75 early fragments were searched again, about three times as hard and from another seed. In rev-vdW-DF2 that found a state over 0.1 eV lower (3% of a mean formation energy) in 6 of them, by at most 0.8 eV. The larger ones among them had had about 50 to 65 starts on PET-MAD, where later ones have 112."], "first_starts_that_became_something_else_on_PET-MAD": {"CH3NH(CH3)CH2CH(CH3)O*": 5}, "adsorption_energy_eV": {"reaction": "Hdmap(g) → Hdmap*", "rev-vdW-DF2": -1.5, "r²SCAN+rVV10": -1.68, "optB88-vdW": -1.6, "RPBE": -0.24, "range": "1.44 eV, 115% of their mean size (0.18 eV without RPBE)", "signs": "agree"}, "formation_energy_eV": {"reaction": "5 CH4(g) + H2O(g) + NH3(g) → Hdmap* + 6 H2(g)", "rev-vdW-DF2": 3.01, "r²SCAN+rVV10": 3.4, "optB88-vdW": 2.88, "RPBE": 5.39, "range": "2.51 eV, 68% of their mean size (0.52 eV without RPBE)", "signs": "agree"}, "desorption": {"about": "Whole, by detailed balance with an ideal gas, assuming that every collision sticks with no barrier, on 15 sites a nm². It may react sooner. The adsorbate's atoms vibrate harmonically on a rigid slab, with imaginary modes and those under 50 cm⁻¹ raised to that, which understates the entropy of what is loosely bound.", "°C": [200, 300, 400], "rev-vdW-DF2_zero_point_change_on_adsorbing_eV": 0.04, "free_energy_of_adsorption_at_10_Pa_eV": {"rev-vdW-DF2": [-0.05, 0.24, 0.53], "r²SCAN+rVV10": [-0.23, 0.06, 0.34], "optB88-vdW": [-0.15, 0.14, 0.42]}, "log10_rate_constant_per_s": {"rev-vdW-DF2": [3.4, 6.0, 7.8], "r²SCAN+rVV10": [1.4, 4.4, 6.4], "optB88-vdW": [2.3, 5.1, 7.0], "range": [2.0, 1.6, 1.4]}, "unbound_at_this_structure_or_too_weakly_bound_for_a_rate_in": ["RPBE"]}, "in_rev-vdW-DF2": {"bonded": "O to 1 Al; N to 1 Al", "bonds_to_the_slab_Å": {"O7–Al(s)": [1.98], "N12–Al(s)": [2.3]}, "own_bonds_Å": {"C1–C5": 1.52, "C5–O7": 1.46, "C5–C9": 1.52, "C9–N12": 1.49, "N12–C13": 1.48, "N12–C17": 1.49}, "bader_charge_e": -0.27, "bader_charges_e": {"C1": 0.03, "C5": 0.43, "O7": -1.23, "C9": 0.29, "N12": -1.07, "C13": 0.28, "C17": 0.27}, "work_function_eV": {"clean": 4.09, "with_it": 2.77}, "largest_move_of_a_slab_atom_Å": 0.24, "wavenumbers_cm-1": "46 67 84 103 128 157 206 211 231 258 287 304 325 404 436 446 465 508 567 815 829 910 914 980 1003 1041 1072 1077 1111 1144 1163 1214 1229 1286 1314 1327 1364 1372 1381 1409 1416 1428 1430 1435 1439 1446 1454 2893 2896 2902 2916 2948 2953 2982 2986 3015 3016 3017 3028 3047", "poses_and_their_eV_above_it_on_the_structures_mesh": [["O to 1 Al; N to 1 Al", 0.0], ["O to 1 Al; N to 1 Al", 0.03], ["O to 1 Al; N to 1 Al", 0.08]], "structure_Å": "C1 0.00 0.00 3.95; H2 0.71 -0.13 4.78; H3 -1.03 -0.13 4.32; H4 0.10 1.02 3.56; C5 0.30 -0.99 2.84; H6 1.34 -0.86 2.48; O7 -0.54 -0.65 1.70; H8 -1.15 -1.40 1.42; C9 0.03 -2.43 3.26; H10 0.33 -2.54 4.32; H11 -1.05 -2.62 3.20; N12 0.73 -3.49 2.48; C13 2.19 -3.39 2.71; H14 2.41 -3.43 3.80; H15 2.59 -2.45 2.30; H16 2.69 -4.22 2.20; C17 0.27 -4.79 3.04; H18 0.80 -5.61 2.52; H19 0.49 -4.83 4.12; H20 -0.81 -4.90 2.87; Al(s) 0.09 0.08 -0.03; Al(s) 0.29 -3.68 0.23"}, "run_times": ["a search for a fragment's poses with the learned potential PET-MAD (135 atoms): 1,275 s on 16 vCPUs (Intel Xeon).", "relaxations with a learned potential, and not DFT (135 atoms): 28 s on one shared H100.", "rev-vdW-DF2 relaxation of a slab, 6 runs (115 to 135 atoms): 109 to 724 s each on 16 vCPUs (AMD EPYC, Intel Xeon).", "rev-vdW-DF2 single point on a slab, with a search for lower electronic states, 3 runs (115 to 135 atoms): 36 to 1,188 s each on 16 vCPUs (AMD EPYC, Intel Xeon).", "r²SCAN+rVV10 single point on a slab, with a search for lower electronic states, 2 runs (115 to 135 atoms): 228 to 326 s each on 16 vCPUs (AMD EPYC).", "optB88-vdW single point on a slab, with a search for lower electronic states, 2 runs (115 to 135 atoms): 74 to 135 s each on 16 vCPUs (AMD EPYC, Intel Xeon).", "RPBE single point on a slab, with a search for lower electronic states, 2 runs (115 to 135 atoms): 85 to 165 s each on 16 vCPUs (AMD EPYC, Intel Xeon).", "rev-vdW-DF2 force constants of an adsorbate by finite differences in the DFT code, 4 runs (135 atoms): 954 to 2,827 s each on 16 vCPUs (AMD EPYC, Intel Xeon)."]}